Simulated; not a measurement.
{"fragment": "MoO2Cl", "formula": "MoO2Cl", "face": "Mo₅Si₃(110)", "about": "Part of a network of reactions for the thermal atomic layer deposition of Mo5Si3 on itself. The slab was cut from the crystal at rev-vdW-DF2's lattice (a = 9.661, c = 4.905 Å), and is 6.8 Å thick, with its lowest 39% of atoms held and Si outermost. In rev-vdW-DF2 it had the lowest surface energy of 18 endings of 3 low-index faces that aren't polar, each in its smallest cell, at chemical potentials midway between those of the film's equilibria with its two neighbouring solids. In rev-vdW-DF2's tests of this slab with Cl, CO and an adatom, a finer k-mesh than the energies' moved an energy of adsorption by up to 0.01 eV (0.7%), a wider cell (where the site was the same) by 0.010 eV (0.5%), and more held layers by 0.11 eV (5.8%), where the percentages are of those energies' mean size.", "method": "Plane-wave PAW DFT. rev-vdW-DF2 made the structures and vibrations, from starts that learned potentials proposed, and r²SCAN+rVV10, optB88-vdW and RPBE are single points on those structures. optB88-vdW is close kin to rev-vdW-DF2, so their agreement shows little, and RPBE has no dispersion, so it binds large fragments too weakly. A star marks what is adsorbed. Each fragment is alone in its cell on a clean face, where a film that grows is crowded and rough. Energies are electronic, with no zero-point energy unless they say so. The slab is Mo30Si24, with its lowest 21 atoms held, in a cell of 1.01 nm² by 22.5 Å, with a dipole correction. Its k-mesh is 2×2 shifted for structures and 3×3 for energies, which are extrapolated from a Gaussian smearing of 0.2 eV. Each energy had a search for lower electronic states. rev-vdW-DF2's also tested for a magnet, and the other methods have spin only where it found one. Free molecules and solids were relaxed in rev-vdW-DF2 too, in cells and meshes of their own, and each method has one cutoff for them and the slab. Atoms count as bonded within 1.22 times the sum of their covalent radii plus 0.1 Å, and hollows of different stacking aren't told apart. Wavenumbers are with the slab held still, so by the reduced mass the stretch of a bond to one of its atoms is too low, by up to about half where that atom is much the lighter.", "search": "The learned potential PET-MAD relaxed 112 starts, which were made by docking it at random sites. It then tried 64 changes to the lowest. Another learned potential relaxed 144 more starts. DFT relaxed 5 of the proposed structures.", "known_errors": ["Against 9 binding energies of H, O and small molecules on Ru, Rh and Ir, derived from measurements, the mean absolute error was 0.33 eV (29% of the mean size) in rev-vdW-DF2, 0.49 (43%) in r²SCAN+rVV10, 0.33 (29%) in optB88-vdW and 0.29 (25%) in RPBE. In rev-vdW-DF2, all of them were too strong. RPBE's error is mostly that of NH₃ and two alkanes, which it binds too weakly or not at all. In rev-vdW-DF2, 7 differences between them of over 0.2 eV (0.61 on average) were 25% off, and 100% had the right sign. So rev-vdW-DF2 missed our pass mark (0.2 eV and 25%, with differences under 50% off and 85% right in sign). Trends between faces are barely tested. No measured case had a halogen, a precursor or a large ligand, or was on Mo or a compound.", "In all 26 whole reactions that were checked against tabulated enthalpies (of metal halides, carbonyls and RuO₄), all four methods put the way from the gaseous precursor to the film too far uphill, by a mean 1.6 to 1.9 eV a molecule (47% to 57% of the mean size). Their spread doesn't show this error, and how it's shared among the steps is unknown.", "A random 75 early fragments were searched again, about three times as hard and from another seed. In rev-vdW-DF2 that found a state over 0.1 eV lower (3% of a mean formation energy) in 6 of them, by at most 0.8 eV. The larger ones among them had had about 50 to 65 starts on PET-MAD, where later ones have 112."], "first_starts_that_became_something_else_on_PET-MAD": {"MoO2* + Cl*": 17, "MoOCl* + O*": 2}, "adsorption_energy_eV": {"reaction": "MoO2Cl(g) → MoO2Cl*", "unpaired_electrons_in_the_gas": 1, "rev-vdW-DF2": -4.11, "r²SCAN+rVV10": -4.36, "optB88-vdW": -4.02, "RPBE": -2.45, "range": "1.91 eV, 51% of their mean size (0.34 eV without RPBE)", "signs": "agree"}, "formation_energy_eV": {"reaction": "Mo(solid) + HCl(g) + 2 H2O(g) → MoO2Cl* + 2.5 H2(g)", "rev-vdW-DF2": -2.33, "r²SCAN+rVV10": -2.42, "optB88-vdW": -2.56, "RPBE": -1.15, "range": "1.41 eV, 67% of their mean size (0.23 eV without RPBE)", "signs": "agree"}, "desorption": {"about": "Whole, by detailed balance with an ideal gas, assuming that every collision sticks with no barrier, on 15 sites a nm². It may react sooner. The adsorbate's atoms vibrate harmonically on a rigid slab, with imaginary modes and those under 50 cm⁻¹ raised to that, which understates the entropy of what is loosely bound.", "°C": [200, 300, 400], "rev-vdW-DF2_zero_point_change_on_adsorbing_eV": 0.03, "free_energy_of_adsorption_at_10_Pa_eV": {"rev-vdW-DF2": [-2.57, -2.26, -1.95], "r²SCAN+rVV10": [-2.82, -2.51, -2.2], "optB88-vdW": [-2.48, -2.17, -1.86], "RPBE": [-0.91, -0.6, -0.29]}, "log10_rate_constant_per_s": {"rev-vdW-DF2": [-23.6, -16.1, -10.9], "r²SCAN+rVV10": [-26.2, -18.3, -12.8], "optB88-vdW": [-22.6, -15.3, -10.2], "RPBE": [-5.9, -1.5, 1.6], "range": [20.3, 16.8, 14.4], "range_without_RPBE": [3.6, 3.0, 2.6]}}, "in_rev-vdW-DF2": {"bonded": "Mo to 3 Mo and 3 Si; Cl to 2 Mo; O to 1 Si; O to 2 Mo", "bonds_to_the_slab_Å": {"Mo1–Si(s)": [2.4, 2.5, 2.59], "Mo1–Mo(s)": [2.72, 2.88, 3.08], "Cl2–Mo(s)": [2.51, 2.56], "O3–Si(s)": [1.68], "O4–Mo(s)": [2.03, 2.12]}, "own_bonds_Å": {"Mo1–Cl2": 2.8, "Mo1–O3": 1.99, "Mo1–O4": 2.1}, "bader_charge_e": -2.11, "bader_charges_e": {"Mo1": 0.83, "Cl2": -0.55, "O3": -1.32, "O4": -1.07}, "work_function_eV": {"clean": 4.92, "with_it": 5.02}, "d_band_centre_of_the_bonded_atoms_when_clean_eV": -0.34, "largest_move_of_a_slab_atom_Å": 0.36, "wavenumbers_cm-1": "115 131 164 198 200 243 253 279 381 444 465 647", "poses_and_their_eV_above_it_on_the_structures_mesh": [["Mo to 3 Mo and 3 Si; Cl to 2 Mo; O to 1 Si; O to 2 Mo", 0.0], ["Mo to 3 Mo and 3 Si; Cl to 2 Mo; O to 1 Mo; O to 1 Si", 0.14], ["Mo to 3 Mo and 3 Si; Cl to 2 Mo; O to 1 Si", 0.28], ["Mo to 3 Mo and 3 Si; O to 2 Mo (×2)", 0.34], ["Mo to 2 Mo and 3 Si; O to 1 Si; O to 2 Mo", 0.35]], "structure_Å": "Mo1 0.00 0.00 0.62; Cl2 0.72 -2.65 1.19; O3 1.72 0.21 1.61; O4 -2.09 0.18 0.49; Mo(s) 0.75 0.59 -1.92; Si(s) -0.83 -1.37 -1.16; Mo(s) 1.86 -1.91 -0.92; Mo(s) -1.82 1.60 -0.93; Si(s) 2.47 0.66 0.18; Si(s) 0.59 2.36 0.07; Mo(s) 0.01 -3.86 -0.95; Mo(s) -3.57 -0.47 -0.88"}, "run_times": ["a search for a fragment's poses with the learned potential PET-MAD (58 atoms): 459 s on 16 vCPUs (Intel Xeon).", "relaxations with a learned potential, and not DFT (58 atoms): 20 s on one shared H100.", "rev-vdW-DF2 relaxation of a slab, 6 runs (54 to 58 atoms): 20 to 268 s each on 16 vCPUs (AMD EPYC, Intel Xeon).", "rev-vdW-DF2 single point on a slab, with a search for lower electronic states, 3 runs (54 to 58 atoms): 14 to 198 s each on 16 vCPUs (AMD EPYC, Intel Xeon).", "r²SCAN+rVV10 single point on a slab, with a search for lower electronic states, 2 runs (54 to 58 atoms): 105 to 185 s each on 16 vCPUs (AMD EPYC, Intel Xeon).", "optB88-vdW single point on a slab, with a search for lower electronic states, 2 runs (54 to 58 atoms): 19 to 52 s each on 16 vCPUs (AMD EPYC, Intel Xeon).", "RPBE single point on a slab, with a search for lower electronic states, 2 runs (54 to 58 atoms): 16 to 30 s each on 16 vCPUs (AMD EPYC, Intel Xeon).", "rev-vdW-DF2 force constants of an adsorbate by finite differences in the DFT code (58 atoms): 615 s on 16 vCPUs (Intel Xeon)."]}